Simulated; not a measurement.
{"formula": "MoCoNi", "space_group": "Imm2", "property": "electric field gradients and quadrupole couplings", "method": {"name": "r²SCAN", "program": "our DFT code", "known_error": "In our tests on 74 crystals, none a known magnet or with a U, 83 quadrupole couplings lay typically 10% from the measured ones, but small ones can be far off, and in four salts with nearly degenerate d orbitals Fe's Mössbauer splittings were mostly 1.6 to 3 times too large."}, "notes": ["The gradients are for atoms at rest. Vzz is the tensor's principal value of largest size. A coupling is the size of eQVzz/h, for the isotope's tabulated quadrupole moment Q (Stone, IAEA, INDC(NDS)-0833, 2021).", "The gradient at Ni is less sure than the known error says. In our repeats of gradients over 0.3 × 10²¹ V/m² that passed our other checks, our DFT code's and VASP's sizes differed by over a quarter at 17 of 48 sites of Ni and 12 of 44 of Ir, against 4% of all others.", "The gradients are those of the magnetic state, whose order, uneven filling of the orbitals or slight distortion can give a site a gradient or an asymmetry that the structure's symmetry forbids. Where it makes a site's atoms differ, the largest is given. An NQR line leaves out the hyperfine field of that order, which would split it.", "The remaining notes are on the crystal's structure and ground state.", "r²SCAN puts the magnetic metals Cr, Fe and Co too low in energy beside many of their compounds, so one that has been made can seem unstable, most of all where that element is among its competing phases.", "r²SCAN can give a metal moments that are too large, or that the real one lacks, and can choose the wrong order."], "caution": "Some of these results are doubtful; see the notes after them.", "values": {"sites": {"Mo": {"Vzz_1e21_V_per_m2": -0.43, "asymmetry": 0.52, "isotope": "95Mo", "quadrupole_coupling_size_MHz": 0.229, "highest_NQR_line_MHz": 0.066}, "Co": {"Vzz_1e21_V_per_m2": -5.74, "asymmetry": 0.28, "Vzz_axis": "along c (along its bonds to Mo and Ni)", "isotope": "59Co", "quadrupole_coupling_size_MHz": 58.2, "highest_NQR_line_MHz": 12.4}, "Ni": {"Vzz_1e21_V_per_m2": -0.76, "asymmetry": 0.62, "isotope": "61Ni", "quadrupole_coupling_size_MHz": 2.98, "highest_NQR_line_MHz": 1.58}}}, "structure": {"cell": {"a": 2.667, "b": 3.531, "c": 7.723}, "sites": [["Mo", "2a", 0, 0, 0], ["Co", "2a", 0, 0, 0.3295], ["Ni", "2a", 0, 0, 0.6703]], "relaxed_in": "r²SCAN", "starting_structure": "a calculated one from the Alexandria database"}, "ground_state": {"method": "r²SCAN", "program": "our DFT code", "energy_above_hull_meV_per_atom": 105, "magnetic_order": "antiferromagnetic"}, "notes_on_the_results": {"notes": ["By Löwdin's projections, Co's d orbitals hold 7.78 electrons, and dxy + dx²−y² − (dxz + dyz)/2 − dz² is −0.21, with z along the axis of Vzz. These counts move charge from anions to cations, so they compare only between sites with like neighbours, and to about 0.03 electron. A positive imbalance makes Vzz more positive, but uneven p orbitals, which aren't counted, often outweigh it.", "At Mo and Ni, a coarser mesh of k-points may change the gradient by up to a quarter, or by 0.04 × 10²¹ V/m² where it is small."]}, "run_times": {"this_property": ["Our DFT code, r²SCAN single point with electric field gradients, 2 runs (6 atoms, spin-polarised): 2.2 min (2,700 k-points) and 5.0 min (5,400 k-points) on 16 vCPUs (AMD EPYC).", "Our DFT code, r²SCAN single point (6 atoms, 3,200 k-points, spin-polarised): 3.6 min on 16 vCPUs (AMD EPYC).", "Together these used 2.9 vCPU-hours."]}}